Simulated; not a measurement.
{"material": "amorphous SiO₂/largely crystalline HfO₂ with an oxide layer of 75% Ac and 25% Mg", "family": "dipole layers between amorphous silica and largely crystalline hafnia", "design": {"dopant": "Mg", "codopant": "Ac", "share": 75}, "added_cations_1e14_per_cm2": {"Ac": 5.44, "Mg": 1.81}, "method": "Learned potentials made this structure. NEP89 quenched the two films, and PET-MAD relaxed them, and then, with every mass set to 25 u, melted the middle of the stack at 5000 K, held it at 3200 K for 4.5 ps, cooled it to 1400 K in 9 ps and then to 100 K, and relaxed it. r²SCAN at 500 eV (PAW, Γ point, dipole correction) then relaxed it for up to 12 steps, towards 0.12 eV/Å. Atoms tagged 0 stayed where the potentials put them, and those tagged 2 moved as one body. The undoped stacks' and crystalline oxides' values were calculated beforehand in the DFT code, with the same PAW files. A threshold shift is the vacuum step of a blank, which is the same stack with a layer of HfO₂, less this stack's.", "check_against_measurements": "This method missed its check: for six elements, differences between mean shifts were 0.32 V off, where 0.25 was allowed and predicting no change gives 0.44. That supports a large change's direction, and not its size. The other quantities are unchecked. No measured shift was compared for Ac.", "limits": "There is no silicon channel, gate metal or fixed charge, and the layer was put at the interface by hand. The potentials have no explicit long-range electrostatics. PET-MAD's energies favour large dipoles more than r²SCAN's do, so it probably exaggerates differences between layers. The slab's free faces can set its gap. The melt's height is fixed by an assumed volume for each oxide, which the added thickness mostly repeats.", "note": "This is one small glass. Its step scatters from glass to glass by 0.6 to 1.2 V, depending on the layer, so only the mean of many is a prediction. A state's shares are as the DFT code divides it among the atoms, and another division would give other shares.", "zero_of_the_shifts": "The blank only adds HfO₂ to HfO₂, which should shift nothing, yet its vacuum step lies 0.26 ± 0.05 V from that of the stack with no layer, for an unknown cause. So the zero of these shifts is unsure by about that much, and those from the blank were mostly more negative than the measured ones.", "threshold_shift_of_all_cells_V": {"mean": -0.437, "standard_error": 0.076, "cells": 127, "mean_from_the_stack_with_no_layer": -0.168}, "r2SCAN": {"vacuum_step_hafnia_less_silica_eV": -1.281, "slab_gap_eV": 4.188, "highest_filled_state_shares": {"O": 0.94, "Si": 0.01, "Hf": 0.01, "Ac": 0.04, "Mg": 0.0}, "lowest_empty_state_shares": {"O": 0.39, "Si": 0.0, "Hf": 0.6, "Ac": 0.0, "Mg": 0.0}, "threshold_shift_V": -0.088, "largest_force_left_eV_per_angstrom": 0.911, "dopants": {"Ac": {"effective_coordination_number": 5.55, "oxygen_bond_angstrom": 2.521, "share_of_its_oxygens_on_Si": 0.4, "share_of_its_oxygens_on_Hf": 0.56}, "Mg": {"effective_coordination_number": 4.63, "oxygen_bond_angstrom": 2.083, "share_of_its_oxygens_on_Si": 0.56, "share_of_its_oxygens_on_Hf": 0.44}}, "Si_O_Si_bridges": 43, "oxygens_on_one_Si": 10, "O_O_bonds": 0}, "structure_from_the_learned_potentials": {"cell_angstrom": [10.5, 10.5, 30.0], "elements": "O O Si O O O O Si Si O O Si O O O Si O O Si Si Si O O Si O O O Si O O Si Si O O O O O Si Si O O O Si Si O O Si O O Si O O O O O O O O O Si O Si Si O O O O Si Si O O Si Hf O O O Hf Hf O O O Hf O Hf O Hf Hf O O Hf Hf O O O O Hf O O O O Hf Hf O Hf Hf O O O O O O O O O Hf Hf Hf Hf O O O O O Hf O O Hf O O O O Hf O O O Hf Hf O O O Hf O O O O Ac O O O O O Ac O Mg Mg O O Ac Ac O Ac Ac O", "tags": "1000101110101100011011011111001100111011010100010001010111100101000010001122121211112122222221222112121221121122111212221221111111121222112212211111111111111111111", "positions_angstrom": [[9.074, 4.756, 12.27], [0.514, 7.755, 8.292], [7.578, 5.099, 6.33], [5.448, 2.96, 7.684], [10.11, 1.274, 13.824], [6.96, 9.418, 6.113], [9.726, 10.414, 11.512], [10.211, 1.559, 15.444], [3.387, 0.115, 9.778], [1.35, 4.02, 5.746], [2.367, 8.128, 11.416], [0.034, 3.964, 6.73], [1.189, 1.082, 15.978], [3.534, 9.259, 13.439], [3.249, 5.728, 5.976], [6.077, 6.374, 8.584], [7.47, 6.648, 5.756], [9.666, 6.1, 9.869], [8.985, 0.96, 10.5], [3.808, 7.034, 6.74], [8.211, 3.394, 11.918], [5.353, 5.114, 12.318], [5.039, 7.69, 5.912], [6.003, 2.461, 13.864], [0.239, 6.78, 12.125], [7.373, 0.774, 10.758], [9.262, 2.43, 11.146], [5.432, 3.821, 11.412], [6.71, 7.757, 8.017], [0.316, 5.029, 7.922], [6.434, 10.241, 9.916], [2.448, 9.49, 12.295], [4.504, 6.445, 8.114], [2.979, 3.756, 7.817], [9.042, 0.654, 16.117], [2.642, 0.206, 11.225], [8.194, 7.115, 11.869], [4.164, 3.02, 8.641], [9.434, 6.143, 11.458], [1.111, 9.757, 13.209], [4.05, 3.232, 5.493], [1.76, 6.065, 9.996], [5.555, 2.891, 6.078], [10.074, 10.304, 13.105], [9.461, 0.794, 8.924], [3.743, 1.508, 9.05], [9.966, 0.881, 7.395], [4.854, 9.989, 10.16], [0.534, 10.145, 7.082], [2.902, 4.169, 6.226], [2.411, 9.718, 8.822], [6.195, 6.411, 10.183], [6.595, 4.036, 5.566], [4.526, 3.755, 10.054], [0.008, 2.388, 7.118], [5.512, 3.598, 14.966], [7.158, 8.844, 10.255], [10.118, 3.114, 15.898], [2.54, 5.745, 12.596], [0.559, 6.25, 8.933], [9.084, 4.483, 6.165], [6.769, 7.572, 11.149], [1.488, 8.949, 7.736], [6.996, 3.678, 10.91], [8.576, 0.774, 6.585], [6.12, 1.372, 5.903], [6.996, 5.216, 7.866], [7.029, 0.372, 6.839], [1.769, 6.622, 11.547], [2.605, 8.134, 6.85], [6.599, 0.377, 8.464], [6.583, 7.89, 6.393], [9.639, 0.325, 20.338], [5.375, 9.065, 20.527], [6.525, 5.618, 24.498], [1.606, 0.37, 22.692], [4.106, 4.035, 20.31], [2.717, 9.117, 22.974], [5.744, 7.303, 18.734], [9.383, 3.868, 22.494], [7.588, 2.966, 13.4], [5.239, 3.992, 16.951], [8.543, 5.656, 20.763], [9.711, 3.76, 20.366], [4.083, 2.12, 24.463], [1.648, 9.01, 19.09], [0.131, 0.366, 24.08], [4.136, 0.371, 22.498], [9.332, 2.12, 24.454], [2.72, 2.12, 22.983], [7.967, 5.617, 22.971], [9.33, 5.622, 24.45], [6.527, 9.113, 24.499], [2.893, 9.089, 20.835], [1.274, 2.118, 24.507], [5.382, 0.364, 24.084], [4.134, 3.867, 22.499], [3.002, 0.123, 18.654], [1.541, 8.672, 16.891], [6.853, 3.865, 22.692], [4.282, 7.322, 20.344], [5.38, 7.365, 24.077], [10.185, 6.349, 16.173], [5.381, 3.866, 24.084], [7.969, 2.117, 22.976], [6.816, 5.319, 17.22], [5.82, 3.731, 19.17], [1.604, 3.868, 22.693], [0.617, 4.352, 19.116], [8.185, 9.143, 20.81], [9.381, 7.366, 22.487], [6.853, 0.366, 22.689], [8.215, 2.12, 20.831], [2.973, 5.595, 20.792], [7.172, 2.135, 18.98], [0.128, 3.868, 24.082], [5.886, 7.322, 16.658], [2.717, 5.619, 22.977], [1.273, 5.62, 24.501], [9.385, 0.371, 22.492], [8.179, 7.507, 18.835], [4.131, 7.365, 22.493], [6.526, 2.114, 24.503], [4.094, 0.259, 20.363], [6.587, 2.31, 17.083], [5.752, 0.756, 19.406], [6.846, 9.245, 19.164], [3.284, 2.174, 20.703], [5.535, 5.655, 20.621], [3.481, 3.803, 18.185], [8.371, 3.877, 18.879], [0.128, 7.367, 24.074], [0.257, 9.146, 20.729], [1.6, 7.368, 22.682], [4.083, 9.116, 24.449], [7.967, 9.116, 22.969], [7.056, 5.594, 19.274], [4.497, 8.236, 15.715], [6.851, 7.367, 22.682], [1.275, 9.114, 24.499], [9.513, 7.557, 20.39], [9.332, 9.118, 24.444], [4.082, 5.62, 24.454], [0.243, 2.011, 20.351], [8.208, 0.336, 18.843], [4.354, 6.604, 13.701], [4.416, 5.739, 16.345], [7.277, 7.122, 15.19], [5.996, 7.988, 12.482], [0.352, 7.352, 18.936], [5.175, 2.548, 12.449], [8.634, 4.9, 15.394], [5.991, 1.022, 14.562], [7.078, 0.636, 16.122], [7.627, 8.185, 13.595], [6.735, 9.286, 17.104], [0.259, 10.46, 18.596], [9.64, 8.725, 16.628], [3.085, 10.041, 15.624], [3.057, 7.486, 18.79], [1.743, 5.945, 17.506], [1.478, 2.118, 18.264], [9.147, 9.28, 13.951]]}, "structure_after_r2SCAN": {"cell_angstrom": [10.5, 10.5, 30.0], "elements": "O O Si O O O O Si Si O O Si O O O Si O O Si Si Si O O Si O O O Si O O Si Si O O O O O Si Si O O O Si Si O O Si O O Si O O O O O O O O O Si O Si Si O O O O Si Si O O Si Hf O O O Hf Hf O O O Hf O Hf O Hf Hf O O Hf Hf O O O O Hf O O O O Hf Hf O Hf Hf O O O O O O O O O Hf Hf Hf Hf O O O O O Hf O O Hf O O O O Hf O O O Hf Hf O O O Hf O O O O Ac O O O O O Ac O Mg Mg O O Ac Ac O Ac Ac O", "tags": "1000101110101100011011011111001100111011010100010001010111100101000010001122121211112122222221222112121221121122111212221221111111121222112212211111111111111111111", "positions_angstrom": [[9.098, 4.828, 12.161], [0.514, 7.755, 8.292], [7.578, 5.099, 6.33], [5.448, 2.96, 7.684], [10.838, 1.581, 13.459], [6.96, 9.418, 6.113], [9.934, 10.575, 11.379], [11.329, 1.741, 15.047], [3.391, 0.11, 9.801], [1.35, 4.02, 5.746], [2.377, 8.086, 11.391], [0.034, 3.964, 6.73], [2.304, 1.114, 15.37], [3.567, 9.173, 13.423], [3.249, 5.728, 5.976], [6.077, 6.374, 8.584], [7.47, 6.648, 5.756], [9.677, 6.168, 9.84], [9.03, 1.035, 10.456], [3.808, 7.034, 6.74], [8.283, 3.47, 11.746], [5.478, 5.045, 12.316], [5.039, 7.69, 5.912], [6.298, 2.372, 13.69], [0.325, 6.675, 12.168], [7.431, 0.808, 10.775], [9.338, 2.551, 10.947], [5.502, 3.789, 11.363], [6.71, 7.757, 8.017], [0.316, 5.029, 7.922], [6.47, 10.285, 9.931], [2.43, 9.415, 12.329], [4.504, 6.445, 8.114], [2.979, 3.756, 7.817], [10.192, 0.875, 15.821], [2.646, 0.144, 11.259], [8.332, 7.282, 11.805], [4.164, 3.02, 8.641], [9.487, 6.227, 11.424], [1.012, 9.548, 13.168], [4.05, 3.232, 5.493], [1.764, 6.028, 9.979], [5.555, 2.891, 6.078], [10.246, 10.604, 12.968], [9.461, 0.794, 8.924], [3.743, 1.508, 9.05], [9.966, 0.881, 7.395], [4.885, 10.02, 10.17], [0.534, 10.145, 7.082], [2.902, 4.169, 6.226], [2.411, 9.718, 8.822], [6.287, 6.439, 10.169], [6.595, 4.036, 5.566], [4.533, 3.764, 10.045], [0.008, 2.388, 7.118], [5.71, 3.328, 14.875], [7.256, 8.903, 10.144], [11.396, 3.275, 15.571], [2.679, 5.71, 12.557], [0.559, 6.25, 8.933], [9.084, 4.483, 6.165], [6.903, 7.641, 11.061], [1.488, 8.949, 7.736], [7.036, 3.701, 10.767], [8.576, 0.774, 6.585], [6.12, 1.372, 5.903], [6.996, 5.216, 7.866], [7.029, 0.372, 6.839], [1.852, 6.556, 11.539], [2.605, 8.134, 6.85], [6.599, 0.377, 8.464], [6.583, 7.89, 6.393], [10.904, 0.492, 19.839], [6.662, 9.266, 20.028], [7.851, 5.802, 24.009], [2.932, 0.554, 22.203], [5.398, 4.199, 19.856], [4.043, 9.301, 22.485], [7.076, 7.44, 18.308], [10.709, 4.053, 22.005], [7.804, 2.903, 13.209], [6.333, 4.099, 16.575], [9.809, 5.82, 20.276], [10.939, 3.915, 19.866], [5.409, 2.304, 23.974], [2.927, 9.175, 18.637], [1.456, 0.551, 23.591], [5.462, 0.555, 22.009], [10.657, 2.304, 23.965], [4.046, 2.304, 22.494], [9.293, 5.802, 22.482], [10.656, 5.807, 23.961], [7.852, 9.297, 24.01], [4.196, 9.287, 20.365], [2.6, 2.302, 24.018], [6.708, 0.549, 23.594], [5.459, 4.051, 22.01], [4.284, 0.304, 18.153], [2.806, 8.758, 16.547], [8.178, 4.05, 22.203], [5.605, 7.499, 19.862], [6.706, 7.549, 23.588], [11.497, 6.552, 15.734], [6.707, 4.05, 23.595], [9.295, 2.301, 22.487], [7.969, 5.441, 16.737], [7.088, 3.827, 18.696], [2.929, 4.052, 22.204], [1.855, 4.49, 18.652], [9.457, 9.318, 20.343], [10.706, 7.551, 21.998], [8.179, 0.551, 22.2], [9.477, 2.304, 20.312], [4.276, 5.783, 20.321], [8.474, 2.273, 18.33], [1.454, 4.052, 23.593], [7.08, 7.428, 16.216], [4.043, 5.804, 22.488], [2.599, 5.805, 24.012], [10.711, 0.556, 22.003], [9.513, 7.702, 18.314], [5.457, 7.55, 22.004], [7.852, 2.298, 24.014], [5.394, 0.453, 19.85], [7.794, 2.482, 16.465], [7.03, 0.948, 18.86], [8.123, 9.421, 18.664], [4.589, 2.339, 20.276], [6.836, 5.788, 20.136], [4.699, 3.98, 17.83], [9.634, 4.039, 18.334], [1.454, 7.552, 23.585], [1.526, 9.338, 20.27], [2.926, 7.552, 22.193], [5.409, 9.3, 23.96], [9.293, 9.301, 22.48], [8.325, 5.73, 18.762], [5.9, 8.393, 15.017], [8.177, 7.551, 22.192], [2.601, 9.299, 24.01], [10.786, 7.73, 19.909], [10.658, 9.303, 23.955], [5.407, 5.805, 23.965], [1.509, 2.18, 19.842], [9.482, 0.474, 18.355], [4.566, 6.687, 13.622], [5.555, 5.898, 15.945], [8.512, 7.261, 14.841], [6.083, 8.087, 12.333], [1.728, 7.444, 18.635], [5.345, 2.455, 12.351], [9.914, 5.141, 14.94], [6.456, 0.906, 14.325], [8.206, 0.661, 15.41], [7.676, 8.587, 13.54], [7.851, 9.441, 16.648], [1.532, 10.616, 18.122], [10.903, 8.934, 16.105], [4.41, 10.261, 15.366], [4.43, 7.71, 18.31], [2.984, 6.108, 17.146], [2.685, 2.299, 17.714], [8.956, 10.058, 13.816]]}, "run_times": ["melt and quench of 2 cells with the learned potential PET-MAD, 64 runs (163 atoms): 2,132 to 4,833 s each on 4 vCPUs (AMD EPYC, Intel Xeon).", "r²SCAN relaxation, 127 runs (163 atoms): 269 to 2,180 s each on 16 vCPUs (AMD EPYC, Intel Xeon).", "HSE06 single point, 4 runs (163 atoms): 701 to 1,604 s each on 16 vCPUs (AMD EPYC, Intel Xeon)."]}